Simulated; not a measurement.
{"subject": "Diffusion of one Co adatom on Rh(111) with a quarter monolayer of O", "series": ["Adatoms on Rh(111) with a quarter monolayer of O, in which the adatom changes", "Co adatoms on Rh(111), with a quarter monolayer of an adsorbate, in which the adsorbate changes"], "substrate": "The cell has Rh₆₄O₄ and one adatom, in 10.69 × 10.69 Å at 60°, and is 23.3 Å high. It was cut from the fcc crystal (a = 3.780 Å in PBEsol), with close-packed rows along x, and its lowest 32 atoms are held. The added element's arrangement is a chosen model, p(2×2) and begun in the fcc hollows, and wasn't compared with others, such as mixed, clustered or misfitted ones. The clean slab was relaxed in each semilocal method, also from one random shake, which found nothing lower by over 0.02 eV. No other reconstruction was tried, whatever the real face does.", "method": {"PBEsol": "Plane-wave PAW in the DFT code, with a cutoff of 510 eV (the middle of a smooth one), 3 × 3 k-points centred on Γ, Gaussian smearing of 0.15 eV extrapolated to zero, and a dipole correction. Spin is collinear, with a free moment. Each site and saddle is converged to 0.03 eV/Å on DFT's own forces, and each saddle's DFT curvature along its path is negative or nearly zero, unless a doubt says otherwise. Forces had an SCF tolerance of 1e-6 eV an atom, which is looser than the default. Each energy had the default, and the program's search for lower electronic states. In a magnetic slab that search keeps the order of the slab's moments.", "r²SCAN+rVV10": "Converged in the same way at its own lattice constant (+0.2%), with a cutoff of 570 eV. PBEsol's points didn't give its barriers, so it had a search of its own, from those paths.", "RPBE": "Converged in the same way at its own lattice constant (+1.9%), with a cutoff of 510 eV. Its points began at PBEsol's, and it had no search of its own for other sites or paths.", "search": "The learned potential PET-MAD-S v1.6.0, corrected to this case's 186 PBEsol points, proposed the structures. From 9 unlike places it found 36 sites and traced 204 paths between sites. Exchange with the surface's atoms isn't covered. Every energy here is DFT's, but which sites a saddle joins, and the stability of each point in other directions, rest on that corrected potential.", "left_out": "The energies have no zero-point or thermal part, and no spin–orbit coupling. The cell is neutral, and the surface has no defects but those named."}, "known_errors": ["No measurement on a strained, capped, alloyed or partly covered metal was compared. Against 87 measured barriers on flat faces, mostly of metals, r²SCAN+rVV10's median error is 26% (0.08 eV), more often too high than too low, which misses our mark of 20%. Between cases that share an adatom or a substrate and differ by over 0.1 eV, it has the right order in 169 of 186 pairs, with a mean error of 47% of the mean difference. The measurements have errors too, and those of different laboratories sometimes differ severalfold. On the 67 that all three have, the median errors are 25% in r²SCAN+rVV10, 26% in PBEsol and 19% in RPBE.", "Against 26 measured adsorption energies of metal atoms, nearly all on metals, r²SCAN+rVV10's median error is 26% (0.53 eV; always guessing the measured median gives 15%), and it binds too strongly in 21. That misses our mark of 10%.", "A harder search from other starts, begun on another potential, was made for 24 random cases of this sort. It changed none of 31 barriers by over 0.03 eV, and 2 more had a value in only one of the searches. Rearranged structures are only met by chance, and it met one over 0.1 eV below the usual search's lowest in 1 of those cases. In one its lowest site was 1.6 eV (20%) higher.", "In 15 random cases on flat metals, two more layers with a finer k-mesh and more vacuum changed barriers by a mean of 0.01 eV (2% of their mean size) and at most 0.03 eV, and adsorption energies by a mean of 0.04 eV (1% or less of their mean size) and at most 0.14 eV. In 1 case the larger cell gave no barrier. In one more the two cells' lowest sites were unlike structures, 2.8 eV apart.", "In 11 random cases on flat metals, a wider cell changed barriers by a mean of 0.01 eV (3% of their mean size) and at most 0.07 eV, and adsorption energies by a mean of 0.04 eV (1% of their mean size) and at most 0.11 eV. In one more the two cells' lowest sites were unlike structures, 1.1 eV apart."], "meanings": "An adsorption energy is from the clean slab and the free atom, and is negative where the atom binds. A barrier for hopping is the highest saddle on the lowest route that was found from the adatom's lowest site to a copy of it, less that site's energy. A structure counts as rearranged, and not as a site, if an atom of the slab has left its place, or if the adatom lies over 2 Å below where it would touch the slab from above (by covalent radii). The capping O isn't counted in that height, so a site may lie between the caps or under them. At a site the O may have moved to the next hollow, but not off the slab.", "doubts": ["Some of these results are doubtful; see the notes after them."], "energies_eV": {"barrier for hopping, in the easiest direction": {"PBEsol": 0.652, "RPBE": 0.601}, "adsorption energy": {"PBEsol": -4.683, "r²SCAN+rVV10": -4.049, "RPBE": -3.473}, "adsorption energy in the rearranged structure": {"PBEsol": -4.764}}, "not_found": ["r²SCAN+rVV10 has no barrier for hopping in the easiest direction, as its search ended with no route whose site and highest saddle it had both matched to converged ones."], "agreement_between_methods": ["The barrier for hopping spans 0.051 eV among these 2 methods, or 8% of their mean size.", "The adsorption energy spans 1.210 eV among these 3 methods, or 30% of their mean size.", "They agree on the sign of each energy that more than one of them gives."], "rates_per_second": {"about": "At 25, 100, 250 and 400 °C, for crossing one copy of that saddle from the site that its barrier counts from, by transition-state theory with no tunnelling or recrossing. Every method takes PBEsol's prefactors, which treat the adatom alone, on a held slab, as a quantum harmonic oscillator. The prefactors haven't been checked against measurements, and an error of 0.1 eV in a barrier changes a rate 49-fold at 25 °C and 5.6-fold at 400 °C.", "hopping, in the easiest direction": {"prefactor": "7.8e12, 7.6e12, 7.4e12, 7.3e12 (from vibrations of 4.1, 6.8 and 10.2 THz at the site, and 5.9 and 6.8 THz across the saddle)", "PBEsol": "7.4e1, 1.2e4, 3.8e6, 9.5e7", "RPBE": "5.4e2, 5.8e4, 1.2e7, 2.3e8", "fastest_over_slowest": "7.3, 4.9, 3.1, 2.4"}}, "routes_in_PBEsol": {"barrier for hopping, in the easiest direction": "Routes of this height span the whole plane. On the corrected potential one of them has 13 moves, of 0.2, 0.4, 0.8, 0.4, 0.6, 0.4, 0.0, 0.4, 0.6, 0.4, 0.8, 0.4 and 0.2 Å, and advances by (-2.7, 4.6) Å. A move of under 0.3 Å is the surface's own rearrangement, such as a dimer's flip."}, "sites_and_saddles_in_PBEsol": {"lowest site": {"nearest_neighbours_A": "2 O at 1.78, 1 Rh at 2.28, 2 Rh at 2.54", "height_over_the_clean_slab's_outermost_atom_A": 0.57, "most_displaced_atom_of_the_slab": "O, by 1.06 Å, with its neighbours 1 Co at 1.78, 1 Rh at 2.03, 1 Rh at 2.10 Å", "adatom's_Bader_charge_e": 0.82, "adatom's_Hirshfeld_moment_muB": 1.51, "cell's_moment_muB": 1.96, "change_in_the_work_function_eV": -0.36, "atoms_around_the_adatom_A": "Co 0.00 0.00 0.00; O -1.78 -0.01 -0.17; O 1.78 -0.01 -0.17; Rh 0.00 1.20 -1.94; Rh 1.38 -1.21 -1.76; Rh -1.38 -1.21 -1.76; Rh 2.63 1.13 -1.71; Rh -2.63 1.13 -1.71; Rh 0.00 -3.50 -1.75; Rh 1.36 3.48 -1.77; Rh -1.36 3.48 -1.77"}, "saddle of the hop": {"energy_over_the_lowest_site_eV": 0.652, "nearest_neighbours_A": "1 O at 1.80, 1 Rh at 2.29, 1 Rh at 2.43", "height_over_the_clean_slab's_outermost_atom_A": 0.59, "most_displaced_atom_of_the_slab": "O, by 1.32 Å, with its neighbours 1 Co at 1.80, 1 Rh at 2.05, 1 Rh at 2.07, 1 Rh at 2.32 Å", "adatom's_Bader_charge_e": 0.59, "adatom's_Hirshfeld_moment_muB": 1.98, "cell's_moment_muB": 2.22, "change_in_the_work_function_eV": -0.56, "adatom's_rough_share_of_the_motion_along_the_path": 0.68, "atoms_around_the_adatom_A": "Co 0.00 0.00 0.00; O -0.41 -1.73 -0.33; Rh -0.48 1.22 -1.88; Rh 0.96 -1.28 -1.83; Rh -1.79 -1.22 -1.76; Rh 2.16 1.07 -1.80; Rh -3.09 1.09 -1.85; Rh 0.88 3.42 -1.78; Rh -0.45 -3.50 -1.82; Rh 0.90 0.34 -4.00; Rh 3.57 -1.22 -1.79"}, "other site 1": {"energy_over_the_lowest_site_eV": 0.009, "nearest_neighbours_A": "2 O at 1.78, 1 Rh at 2.29, 2 Rh at 2.54", "height_over_the_clean_slab's_outermost_atom_A": 0.57, "most_displaced_atom_of_the_slab": "O, by 1.56 Å, with its neighbours 3 Rh at 1.97 Å", "adatom's_Bader_charge_e": 0.82, "adatom's_Hirshfeld_moment_muB": 1.5, "cell's_moment_muB": 2.0, "change_in_the_work_function_eV": -0.4, "atoms_around_the_adatom_A": "Co 0.00 0.00 0.00; O -1.77 -0.02 -0.17; O 1.77 -0.02 -0.17; Rh 0.00 1.19 -1.95; Rh -1.39 -1.21 -1.76; Rh 1.39 -1.21 -1.76; Rh -2.59 1.11 -1.73; Rh 2.59 1.11 -1.73; Rh 0.00 -3.46 -1.85; Rh -1.34 3.49 -1.78; Rh 1.34 3.49 -1.78"}, "other site 2": {"energy_over_the_lowest_site_eV": 0.042, "nearest_neighbours_A": "2 O at 1.78, 1 Rh at 2.28, 1 Rh at 2.54, 1 Rh at 2.55", "height_over_the_clean_slab's_outermost_atom_A": 0.58, "most_displaced_atom_of_the_slab": "O, by 1.52 Å, with its neighbours 2 Rh at 1.97, 1 Rh at 1.98 Å", "adatom's_Bader_charge_e": 0.82, "adatom's_Hirshfeld_moment_muB": 1.51, "cell's_moment_muB": 1.94, "change_in_the_work_function_eV": -0.38, "atoms_around_the_adatom_A": "Co 0.00 0.00 0.00; O 1.78 -0.02 -0.17; O -1.78 -0.01 -0.17; Rh 0.00 1.17 -1.96; Rh -1.38 -1.17 -1.79; Rh 1.39 -1.22 -1.75; Rh 2.64 1.10 -1.71; Rh -2.64 1.11 -1.71; Rh 0.03 -3.53 -1.77; Rh 1.30 3.44 -1.80; Rh -1.35 3.46 -1.78"}, "other site 3": {"energy_over_the_lowest_site_eV": 0.536, "nearest_neighbours_A": "1 O at 1.76, 1 Rh at 2.30, 1 Rh at 2.44, 1 Rh at 2.48", "height_over_the_clean_slab's_outermost_atom_A": 0.55, "most_displaced_atom_of_the_slab": "O, by 1.47 Å, with its neighbours 1 Rh at 1.97, 1 Rh at 1.99, 1 Rh at 2.00 Å", "adatom's_Bader_charge_e": 0.64, "adatom's_Hirshfeld_moment_muB": 1.84, "cell's_moment_muB": 2.65, "change_in_the_work_function_eV": -0.54, "atoms_around_the_adatom_A": "Co 0.00 0.00 0.00; O 1.75 -0.09 -0.20; Rh -0.18 -1.37 -1.84; Rh 1.25 1.16 -1.75; Rh -1.49 1.05 -1.69; O -2.90 0.28 -0.50; Rh 2.50 -1.21 -1.72; Rh -2.86 -1.27 -1.74; Rh -0.14 3.41 -1.74; Rh -0.16 0.31 -3.95; Rh 1.18 -3.53 -1.83"}, "rearranged structure": {"energy_over_the_lowest_site_eV": -0.08, "nearest_neighbours_A": "1 O at 1.78, 1 O at 1.79, 1 Rh at 2.29, 1 Rh at 2.51, 1 Rh at 2.53", "height_over_the_clean_slab's_outermost_atom_A": 0.54, "most_displaced_atom_of_the_slab": "O, by 2.29 Å, with its neighbours 1 Co at 1.79, 1 Rh at 2.02, 1 Rh at 2.07 Å", "adatom's_Bader_charge_e": 0.82, "adatom's_Hirshfeld_moment_muB": 1.63, "cell's_moment_muB": 2.43, "change_in_the_work_function_eV": -0.38, "atoms_around_the_adatom_A": "Co 0.00 0.00 0.00; O 1.78 -0.03 -0.16; O -1.78 -0.04 -0.16; Rh -0.01 -1.29 -1.90; Rh -1.39 1.18 -1.73; Rh 1.38 1.24 -1.72; Rh 2.64 -1.11 -1.69; Rh -2.67 -1.12 -1.69; Rh 0.01 3.51 -1.73; Rh -0.01 0.42 -3.95; Rh -1.36 -3.48 -1.74; Rh 1.35 -3.44 -1.82"}}, "in_the_other_searches": {"r²SCAN+rVV10": {"lowest site": {"nearest_neighbours_A": "1 O at 1.80, 1 O at 1.82, 1 Rh at 2.35, 1 Rh at 2.60, 1 Rh at 2.63", "size_of_the_adatom's_moment_muB": 2.02}}}, "clean_surface": {"work_function_eV": {"PBEsol": 5.74, "r²SCAN+rVV10": 5.75, "RPBE": 5.51}, "top_layer's_d_band_centre_from_the_Fermi_level_eV": {"PBEsol": {"Rh": -1.96}}, "largest_Hirshfeld_moment_of_an_atom_muB": {"PBEsol": 0.0, "r²SCAN+rVV10": 0.57, "RPBE": 0.0}}, "free_atom": {"moment_muB": {"PBEsol": 3.0, "r²SCAN+rVV10": 3.0, "RPBE": 3.0}}, "notes_on_the_results": {"doubts": ["The search in PBEsol ended with a site or path that DFT hadn't converged and that might change a barrier.", "The search in PBEsol and r²SCAN+rVV10 stopped at its limit of paths or time, with rival routes untraced, so a barrier may be too high, and the direction that is called the easiest is only the easiest that was found.", "The search met a structure in which the atom has gone beneath the surface, or displaced or reacted with its atoms, and which is 0.08 eV lower in PBEsol. So any barriers are those of a metastable adatom, and the barrier to that structure, which wasn't calculated, may be lower.", "The clean slab is magnetic in r²SCAN+rVV10 (up to 0.57 μB on an atom), but not in PBEsol and RPBE. That magnetism may be an error of the functional, which its values then carry."]}, "run_times": ["r²SCAN+rVV10 relaxation of a bulk metal in the DFT code (1 atoms): 9 s on 8 vCPUs (AMD EPYC).", "r²SCAN+rVV10 relaxation of a clean slab (68 atoms): 1,748 s on 16 vCPUs (AMD EPYC).", "PBEsol relaxation of a bulk metal in the DFT code (1 atoms): 8 s on 8 vCPUs (AMD EPYC).", "PBEsol relaxation of a clean slab, 2 runs (68 atoms): 81 to 384 s each on 16 vCPUs (AMD EPYC, Intel Xeon).", "search for sites and paths on the learned potential PET-MAD-S v1.6.0 (69 atoms): 3,889 s on 8 vCPUs (AMD EPYC).", "PBEsol single points that steer the search in the DFT code, 44 runs (69 atoms): 120 to 488 s each on 16 vCPUs (AMD EPYC, AMD EPYC 9755, Intel Xeon, Intel Xeon 6975P-C).", "search for sites and paths on the learned potential PET-MAD-S v1.6.0, corrected to the DFT points so far, 17 runs (69 atoms): 3,081 to 17,546 s each on 16 vCPUs (AMD EPYC, Intel Xeon).", "PBEsol points that settle a minimum, and its search for lower states, in the DFT code, 5 runs (69 atoms): 313 to 1,179 s each on 16 vCPUs (AMD EPYC, Intel Xeon).", "PBEsol points that settle a saddle, and its search for lower states, in the DFT code, 9 runs (69 atoms): 550 to 2,106 s each on 16 vCPUs (AMD EPYC, Intel Xeon).", "PBEsol single points that steer the search in the DFT code, 11 runs (69 atoms): 11 to 21 s each on one H100.", "PBEsol points that settle a saddle, and its search for lower states, in the DFT code, 7 runs (69 atoms): 44 to 60 s each on one H100.", "PBEsol points that settle a minimum, and its search for lower states, in the DFT code, 2 runs (69 atoms): 39 to 46 s each on one H100.", "PBEsol single point of a clean slab, with the search for lower states, in the DFT code (68 atoms): 627 s on 16 vCPUs (Intel Xeon).", "PBEsol states of a free atom in the DFT code (1 atoms): 52 s on 8 vCPUs (AMD EPYC).", "PBEsol single points for the adatom's vibrations in the DFT code, 2 runs (69 atoms): 35 s each on one H100.", "r²SCAN+rVV10 single point of a clean slab, with the search for lower states, in the DFT code (68 atoms): 1,081 s on 16 vCPUs (AMD EPYC).", "r²SCAN+rVV10 states of a free atom in the DFT code (1 atoms): 275 s on 8 vCPUs (AMD EPYC).", "r²SCAN+rVV10 points that settle a minimum, and its search for lower states, in the DFT code, 6 runs (69 atoms): 92 to 163 s each on one H100.", "r²SCAN+rVV10 points that settle a saddle, and its search for lower states, in the DFT code, 8 runs (69 atoms): 95 to 248 s each on one H100.", "r²SCAN+rVV10 single points that steer the search in the DFT code, 33 runs (69 atoms): 24 to 63 s each on one H100.", "RPBE relaxation of a bulk metal in the DFT code (1 atoms): 8 s on 8 vCPUs (AMD EPYC).", "RPBE relaxation of a clean slab, 2 runs (68 atoms): 57 to 331 s each on 16 vCPUs (AMD EPYC).", "RPBE single point of a clean slab, with the search for lower states, in the DFT code (68 atoms): 324 s on 16 vCPUs (AMD EPYC).", "RPBE states of a free atom in the DFT code (1 atoms): 26 s on 8 vCPUs (AMD EPYC).", "RPBE points that settle a minimum, and its search for lower states, in the DFT code, 3 runs (69 atoms): 37 to 70 s each on one H100.", "RPBE points that settle a saddle, and its search for lower states, in the DFT code, 4 runs (69 atoms): 53 to 108 s each on one H100."]}